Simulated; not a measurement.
{"formula": "Zr2IrZn", "space_group": "P2_1/m", "property": "plasma frequency and Fermi velocity", "method": {"name": "r²SCAN", "program": "The DFT code and BoltzTraP2 26.3.1", "known_error": "In our tests on 28 metals, its plasma frequencies missed the measured ones by 13% in the median and were mostly too high, most of all in the magnets Fe and FeSn, at 1.7 and 2.6 times the measured."}, "notes": ["BoltzTraP2 interpolated the bands from 1020 irreducible k-points. The sums over the Fermi surface are at 300 K, without spin–orbit coupling. The plasma frequency is Drude's, unscreened. All electrons are taken to have one mean free path λ, which isn't calculated. Correlations that make electrons heavier are left out."], "values": {"plasma_frequency_eV": 2.84, "rms_fermi_velocity_1e5_m_per_s": 3.66, "resistivity_times_mean_free_path_1e-16_ohm_m2": 23.8, "lowest_plasma_frequency_eV": 2.33, "highest_plasma_frequency_eV": 3.15, "resistivity_times_mean_free_path_along_best_axis_1e-16_ohm_m2": 19.4, "resistivity_times_mean_free_path_along_worst_axis_1e-16_ohm_m2": 32.7}, "structure": {"cell": {"a": 5.613, "b": 4.338, "c": 6.743, "beta": 114.13}, "sites": [["Zr", "2e", 0.1712, 0.25, 0.4078], ["Zr", "2e", 0.7227, 0.25, 0.9207], ["Ir", "2e", 0.1447, 0.25, 0.7959], ["Zn", "2e", 0.6153, 0.25, 0.2982]], "relaxed_in": "r²SCAN", "starting_structure": "a calculated one from the Alexandria database"}, "ground_state": {"method": "r²SCAN", "program": "dft", "energy_above_hull_meV_per_atom": 0, "magnetic_order": "none"}, "notes_on_the_results": {"notes": ["The plasma frequency is 3.15 eV along b, 2.97 at 18° from the normal to the ab plane and 2.33 at 18° from a, with a root mean square of 2.84. On their own k-mesh, these sums have 0.43 states per eV and atom at the Fermi level.", "The resistivity times λ is 19.4 × 10⁻¹⁶ Ω m² along b, 22.7 at 18° from the normal to the ab plane and 32.7 at 18° from a, with a harmonic mean of 23.8."]}, "run_times": {"this_property": ["r²SCAN single point with band energies, 5 runs (8 atoms, 294 k-points): from 9 s (bands at 144 k-points) to 21 s (bands at 1,020 k-points) on 16 vCPUs (AMD EPYC), summing to 73 s.", "BoltzTraP2, band interpolation and Boltzmann transport, 3 runs (8 atoms, 6 bands): from 4 s (144 irreducible k-points) to 8 s (1,020 irreducible k-points) on 4 vCPUs (Intel Xeon), summing to 17 s.", "Together these used 21 vCPU-minutes."]}}